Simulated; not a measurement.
{"formula": "Sr3CaTi4O12", "space_group": "C2", "property": "refractive index and optical absorption", "method": {"name": "r²SCAN by independent particles, moved to HSE06's gap, without excitons, local fields, phonons or spin–orbit coupling", "program": "dft", "known_error": "In our tests on 54 crystals with direct gaps over 1.2 eV, it missed the refractive index measured below the gap by 3% on average, while Abbe numbers were about a quarter too high, and absorption near the edge was often only half the measured."}, "notes": ["The onsets share the error of HSE06's gap. In our tests on 25 oxides of early transition metals to which it gave 2 to 4 eV, HSE06 missed the measured gap, mostly an edge of absorption, by 0.4 eV on average, and was usually too wide.", "The remaining notes are on the crystal's structure and ground state.", "The gap in r²SCAN is typically 20 to 30% too narrow, by our tests."], "values": {"refractive_index_at_long_wavelengths": 2.22, "electronic_permittivity": 4.93, "refractive_index_at_589_nm": 2.31, "refractive_index_at_589_nm_by_polarisation": {"along b": 2.3, "at 41° from c": 2.31, "at 22° from a": 2.31}, "birefringence_at_long_wavelengths": 0.01, "birefringence_at_589_nm": 0.014, "abbe_number": 19, "onset_of_direct_absorption_at_1_per_μm_eV": 3.88, "onset_above_band_gap_eV": 0.27, "onset_of_direct_absorption_at_10_per_μm_eV": 4.16, "direct_absorption_at_589_nm_per_μm": 0, "efficiency_of_an_ideal_solar_cell_0.5_μm_thick_by_direct_absorption_percent": 0.2}, "structure": {"cell": {"a": 9.505, "b": 5.522, "c": 9.495, "beta": 109.28}, "sites": [["Sr", "2a", 0, 0, 0], ["Sr", "4c", 0.2499, 1.0025, 0.7498], ["Ca", "2b", 0, 0.4925, 0.5], ["Ti", "4c", 0.1251, 0.4971, 0.873], ["Ti", "4c", 0.1259, 0.9956, 0.3763], ["O", "2a", 0, 0.4681, 0], ["O", "2b", 0, 0.9411, 0.5], ["O", "4c", 0.0133, 0.2571, 0.7363], ["O", "4c", 0.0134, 0.7553, 0.2415], ["O", "4c", 0.2271, 0.2718, 0.5088], ["O", "4c", 0.2398, 0.761, 0.0085], ["O", "4c", 0.25, 0.5491, 0.7489]], "relaxed_in": "r²SCAN", "starting_structure": "a calculated one from the Materials Project"}, "ground_state": {"method": "r²SCAN", "program": "dft", "energy_above_hull_meV_per_atom": 10, "magnetic_order": "none"}, "notes_on_the_results": {"notes": ["Every transition is moved up by 1.09 eV, which makes the least direct gap 3.64 eV, as in HSE06. The band gap in HSE06 is 3.62 eV, and without phonons nothing is absorbed between the two.", "The transition across r²SCAN's least direct gap, at Γ, is forbidden or nearly so: its Kane energy 2|p|²/m is under 0.01 eV. The first transition at that point whose mean Kane energy is 1 eV or more lies 0.29 eV higher.", "The polarisations' onsets lie close together: their spread, from where one reaches 1 per μm to where all do, is 0.03 eV.", "Up to 11 eV, the mean ε₂, smoothed, has peaks of 8.9 at 5.9 eV and 4.9 at 9.2 eV."]}, "run_times": {"this_property": ["HSE06 single point with band energies (20 atoms, 48 k-points, bands at 4 k-points): 36 s on 16 vCPUs (AMD EPYC).", "r²SCAN single point with independent-particle optics, 2 runs (20 atoms, 75 k-points): 32 s (1 k-point for the optics, 70 empty bands) and 19 min (94 empty bands) on 4 vCPUs (Intel Xeon 6975P-C).", "Together these used 89 vCPU-minutes."]}}